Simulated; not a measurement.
{"formula": "NaAcTe2", "space_group": "R-3m", "property": "relaxed structure and formation energy", "method": {"name": "r²SCAN+rVV10", "program": "dft", "known_error": "On compounds with a large volume per atom in our tests, it missed measured formation enthalpies by 0.06 eV per atom and volumes by 1.7% on average."}, "notes": ["A learned potential took the relaxation's first steps, and DFT finished it. No distortion of lower symmetry was looked for, except any that an order of spins or orbitals brings, so the crystal may be unstable against one.", "The values with spin–orbit coupling rest on a further run, with no atom moved. All the others leave it out.", "The hull is built from a list of measured and predicted phases of these elements, in the same method. Most of those were relaxed by a learned potential and then loosely by DFT, which in a few left the potential's cell as it was.", "The formation energy is relative to bcc Na, fcc Ac and trigonal Te.", "Actinium has no stable isotope, so this crystal is radioactive.", "The gap in r²SCAN+rVV10 is typically 20 to 30% too narrow, by our tests.", "With spin–orbit coupling a gap in r²SCAN+rVV10 is usually too narrow, so it needn't be nearer the real one than the gap without."], "caution": "Some of these results are doubtful; see the notes after them.", "structure": {"cell": {"a": 4.748, "c": 22.317}, "sites": [["Na", "3a", 0, 0, 0], ["Ac", "3b", 0, 0, 0.5], ["Te", "6c", 0, 0, 0.2511]], "relaxed_in": "r²SCAN+rVV10", "before_relaxation": {"source": "a guess, made by putting other elements into a structure that a learned potential had relaxed, and scaling its cell", "space_group": "R-3m", "cell": {"a": 4.772, "c": 22.991}, "sites": [["Na", "3a", 0, 0, 0], ["Ac", "3b", 0, 0, 0.5], ["Te", "6c", 0, 0, 0.2471]]}}, "values": {"formation_energy_eV_per_atom": -1.651, "energy_above_hull_meV_per_atom": 0, "cohesive_energy_eV_per_atom": 4.15, "band_gap_eV": 1.94, "gap_is_direct": false, "least_direct_gap_eV": 2.56, "density_g_per_cm3": 5.78, "volume_Å3_per_atom": 36.31, "magnetic_order": "none", "formation_energy_with_spin_orbit_eV_per_atom": -1.644, "band_gap_with_spin_orbit_eV": 1.73, "least_direct_gap_with_spin_orbit_eV": 2.33, "dimensions_of_bonding": 3, "is_polar": false, "nearest_neighbours_Å": {"Na–Te": 3.3, "Ac–Te": 3.33}, "neighbours": {"Na": "6 Te at 3.30 Å [NaTe₆ octahedron]", "Ac": "6 Te at 3.33 Å [AcTe₆ octahedron]", "Te": "3 Na at 3.30 Å and 3 Ac at 3.33 Å"}, "lowest_mixture_of_other_formulas": [{"formula": "NaAc5Te8", "space_group": "I-4", "share_of_atoms": 0.7, "formation_energy_eV_per_atom": -1.866, "structure_is_from": "Alexandria"}, {"formula": "Na2Te", "space_group": "Fm-3m", "share_of_atoms": 0.3, "formation_energy_eV_per_atom": -1.104, "structure_is_from": "the Materials Project"}], "energy_above_that_mixture_meV_per_atom": -14}, "notes_on_the_results": {"notes": ["Through its 6 Te, Na shares edges with 6 Na and 6 Ac, and corners with 6 Ac. Through its 6 Te, Ac shares edges with 6 Na and 6 Ac, and corners with 6 Na.", "Another structure of this formula, one built by analogy with a form of NaPrTe₂, in space group Fd-3m, lies 4 meV per atom above the crystal, which counts as a tie, and has nearly the same volume.", "The relaxed crystal is itself among the listed phases, one built by analogy with a form of NaSmTe₂.", "No moments survive from a start with parallel spins.", "The band gap is indirect, from Γ to the zone-boundary point k = (0, 0.5, 1). The least direct gap lies at the zone-boundary point k = (0, 0.5, 1). Here k is in the reciprocal axes of the conventional cell."]}, "run_times": {"relaxation_and_ground_state": ["The learned potential PET-MAD, first guess at the structure, which DFT may not use (4 atoms): 13 s on 4 vCPUs (AMD EPYC).", "r²SCAN+rVV10 single point, 2 runs (4 atoms): 8 s (49 k-points) and 16 s (64 k-points, spin-polarised) on 4 vCPUs.", "r²SCAN+rVV10 relaxation, 2 runs (4 atoms): 25 s (256 k-points, 3 steps) and 46 s (64 k-points, 8 steps) on 4 vCPUs.", "r²SCAN+rVV10 single point with band energies, 4 runs (4 atoms, 64 k-points): from 7 s (bands at 10 k-points) to 11 s (bands at 19 k-points) on 4 vCPUs, summing to 37 s.", "r²SCAN+rVV10+SOC single point with band energies (4 atoms, 49 k-points, bands at 11 k-points): 34 s on 4 vCPUs (Intel Xeon).", "r²SCAN+rVV10+SOC single point with band energies (4 atoms, 49 k-points, with a search for the band edges over many further k-points): 47 s on 16 vCPUs (AMD EPYC).", "Together these used 24 vCPU-minutes."]}}